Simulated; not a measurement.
{"formula": "FePt6Al", "space_group": "P4/mmm", "property": "plasma frequency and Fermi velocity", "method": {"name": "r²SCAN", "program": "The DFT code and BoltzTraP2 26.3.1", "known_error": "In our tests on 28 metals, its plasma frequencies missed the measured ones by 13% in the median and were mostly too high, most of all in the magnets Fe and FeSn, at 1.7 and 2.6 times the measured."}, "notes": ["BoltzTraP2 interpolated the bands from 400 irreducible k-points. The sums over the Fermi surface are at 300 K, without spin–orbit coupling. The plasma frequency is Drude's, unscreened. All electrons are taken to have one mean free path λ, which isn't calculated. Correlations that make electrons heavier are left out.", "These are the figures of the magnetic order that is given, and can change much with that order.", "The remaining notes are on the crystal's structure and ground state.", "r²SCAN puts the magnetic metals Cr, Fe and Co too low in energy beside many of their compounds, so one that has been made can seem unstable, most of all where that element is among its competing phases.", "r²SCAN can give a metal moments that are too large, or that the real one lacks, and can choose the wrong order."], "values": {"plasma_frequency_eV": 4.08, "rms_fermi_velocity_1e5_m_per_s": 3.73, "resistivity_times_mean_free_path_1e-16_ohm_m2": 11.8, "lowest_plasma_frequency_eV": 4.02, "highest_plasma_frequency_eV": 4.1, "resistivity_times_mean_free_path_along_best_axis_1e-16_ohm_m2": 11.5, "resistivity_times_mean_free_path_along_worst_axis_1e-16_ohm_m2": 12.2}, "structure": {"cell": {"a": 3.885, "c": 7.785}, "sites": [["Fe", "1a", 0, 0, 0], ["Pt", "1c", 0.5, 0.5, 0], ["Pt", "1d", 0.5, 0.5, 0.5], ["Pt", "4i", 0, 0.5, 0.2498], ["Al", "1b", 0, 0, 0.5]], "relaxed_in": "r²SCAN", "starting_structure": "a calculated one from the Alexandria database"}, "ground_state": {"method": "r²SCAN", "program": "dft", "energy_above_hull_meV_per_atom": 8, "magnetic_order": "antiferromagnetic"}, "notes_on_the_results": {"notes": ["The plasma frequency is 4.10 eV in the ab plane and 4.02 along c, with a root mean square of 4.08. On their own k-mesh, these sums have 0.67 states per eV and atom at the Fermi level.", "The resistivity times λ is 11.5 × 10⁻¹⁶ Ω m² in the ab plane and 12.2 along c, with a harmonic mean of 11.8."]}, "run_times": {"this_property": ["r²SCAN single point with band energies, 6 runs (16 atoms, 400 k-points, spin-polarised): from 33 s (bands at 63 k-points) to 77 s (bands at 320 k-points) on 16 vCPUs (AMD EPYC), summing to 5.6 min.", "BoltzTraP2, band interpolation and Boltzmann transport, 3 runs (16 atoms, 20 bands): from 7 s (63 irreducible k-points) to 9 s (400 irreducible k-points) on 4 vCPUs (AMD EPYC), summing to 23 s.", "Together these used 91 vCPU-minutes."]}}